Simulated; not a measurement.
{"formula": "RuP2", "space_group": "Pnnm", "property": "relaxed structure and ground state", "method": {"name": "HSEsol", "program": "dft", "in_general": "The crystal is relaxed with density functional theory in a plane-wave PAW code, using HSEsol, a hybrid of PBEsol with a quarter of exact exchange at short range, with spin. DFT starts from a learned potential's guess (PET-MAD or PET-OMat) where that lies near the starting structure, and from the starting structure too where the guess goes far. A few collinear magnetic orders are tried wherever a moment survives, and the relaxation keeps the starting symmetry unless such an order lowers it. All this is at 0 K, for perfectly ordered crystals, without zero-point energy, spin–orbit coupling, a Hubbard U or long-range dispersion forces. Here r²SCAN relaxes each crystal first and searches its magnetic orders. HSEsol then relaxes it again on a coarser k-mesh, and its energy is corrected to the usual mesh by the change that r²SCAN shows between the two. In HSE06, where we tested it, that leaves an error of about 2 meV per atom in an insulator, and up to 20 in a metal. Where both functionals give a crystal no moments and a gap of over 0.15 eV, and r²SCAN shows that the coarser mesh displaces its structure, that is corrected in the same way.", "caveats": ["HSEsol keeps HSE06's screening length, which HSE06's authors chose partly by its agreement with 13 solids' measured band gaps, and this crystal may have been among them."]}, "structure": {"cell": {"a": 5.07, "b": 5.846, "c": 2.84}, "sites": [["Ru", "2a", 0, 0, 0], ["P", "4g", 0.1627, 0.3731, 0]], "relaxed_in": "HSEsol", "starting_structure": "a measured one from the Crystallography Open Database", "before_relaxation": {"space_group": "Pnnm", "cell": {"a": 5.117, "b": 5.892, "c": 2.871}, "sites": [["Ru", "2a", 0, 0, 0], ["P", "4g", 0.1617, 0.3727, 0]]}}, "values": {"volume_Å3_per_atom": 14.03, "density_g_per_cm3": 6.43, "formation_energy_eV_per_atom": -0.87, "band_gap_eV": 1.03, "least_direct_gap_eV": 1.81, "magnetic_order": "none"}, "measured": ["Measured at an unlisted temperature: a = 5.117 Å, b = 5.892 Å and c = 2.871 Å (Acta Chemica Scandinavica A 31, 253, 1977; COD 9009913). The relaxed volume is 2.8% smaller. In the measured cell, the relaxed fractional coordinates put every atom within 0.01 Å of its measured place."], "notes_on_the_results": {"notes": ["Relaxed RuP₂: space group Pnnm, 6 atoms in the primitive cell, 14.03 Å³ per atom, 6.43 g/cm³", "Neighbours: Ru has 6 P (2 at 2.33 and 4 at 2.34 Å) and 2 Ru at 2.84 Å [RuP₆ octahedron, angles 75 to 105°]. P has 1 P at 2.22 Å and 3 Ru (1 at 2.33 and 2 at 2.34 Å).", "Formation energy: −0.870 eV per atom, from hcp Ru (space group P6_3/mmc) and black P (space group Cmce; measured enthalpies start from red P or else from white P, which lies higher).", "Magnetism: no moments. No lower state with moments came from a search in r²SCAN, or from a start with high spins in HSEsol.", "r²SCAN had relaxed the crystal to 14.58 Å³ per atom.", "Band gap (HSEsol): 1.03 eV, indirect, from the zone-boundary point k = (0, 0.5, 0.5) to a point near k = (0, 0, 0.22). The least direct gap is 1.81 eV, at a point near k = (0, 0.26, 0.24). On this structure r²SCAN's gap is 0.61 eV, and its least direct gap is 1.18 eV. Here k is in the reciprocal axes of the conventional cell."]}, "run_times": {"this_calculation": ["r²SCAN single point, 5 runs (6 atoms): from 6 s (108 k-points, spin-polarised) to 10 s (480 k-points) on 4 vCPUs (Intel Xeon), summing to 37 s.", "r²SCAN relaxation (6 atoms, 216 k-points, 6 steps): 11 s on 4 vCPUs (Intel Xeon).", "HSEsol single point, 3 runs (6 atoms, 108 k-points): from 13 s to 78 s (spin-polarised) on 16 vCPUs, summing to 2.5 min.", "HSEsol relaxation (6 atoms, 108 k-points, 7 steps): 83 s on 16 vCPUs (Intel Xeon).", "r²SCAN single point with band energies, 3 runs (6 atoms, 270 k-points): from 6 s (bands at 10 k-points) to 12 s (bands at 257 k-points) on 4 vCPUs (Intel Xeon), summing to 28 s.", "HSEsol single point with band energies (6 atoms, 250 k-points, bands at 7 k-points): 63 s on 16 vCPUs (Intel Xeon).", "Together these used 85 vCPU-minutes."]}}